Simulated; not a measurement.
{"formula": "C4H2KN5O6", "space_group": "P2_1/c", "property": "electric field gradients and quadrupole couplings", "method": {"name": "r²SCAN+rVV10", "program": "dft", "known_error": "In our tests on 74 crystals, 83 quadrupole couplings of various elements lay typically 10% from the measured ones, and within 25% four times in five, though small ones can be far off."}, "notes": ["The gradients are for atoms at rest. Vzz is the tensor's principal value of largest size. A coupling is the size of eQVzz/h, for the isotope's tabulated quadrupole moment Q (Stone, IAEA, INDC(NDS)-0833, 2021). A site's number counts its element's sites in the structure's order.", "Our tests had no ²H, and no ¹⁴N in a molecule. Where water or a CH₃, NH₃ or NH₄ group turns, a measured coupling is an average, and can be far smaller.", "The remaining notes are on the crystal's structure and ground state.", "The gap in r²SCAN+rVV10 is typically 20 to 30% too narrow, by our tests."], "caution": "Some of these results are doubtful; see the notes after them.", "structure": {"cell": {"a": 7.799, "b": 7.685, "c": 13.489, "beta": 96.31}, "sites": [["K", "4e", 0.2165, 0.0663, 0.0848], ["C", "4e", 0.0736, 0.5493, 0.1428], ["C", "4e", 0.2574, 0.5721, 0.1655], ["C", "4e", 0.3563, 0.5754, 0.2602], ["C", "4e", 0.3819, 0.5993, 0.1011], ["O", "4e", 0.0615, 0.7357, 0.5297], ["O", "4e", 0.0913, 0.2114, 0.7178], ["O", "4e", 0.1501, 0.5258, 0.364], ["O", "4e", 0.161, 0.5879, 0.8013], ["O", "4e", 0.1807, 0.1406, 0.4468], ["O", "4e", 0.4062, 0.5987, 0.4296], ["N", "4e", 0.0055, 0.589, 0.8123], ["N", "4e", 0.02, 0.1543, 0.4247], ["N", "4e", 0.3004, 0.566, 0.3568], ["N", "4e", 0.4646, 0.1119, 0.3424], ["N", "4e", 0.4761, 0.0977, 0.2455], ["H", "4e", 0.3694, 0.6123, 0.0212], ["H", "4e", 0.3439, 0.1178, 0.3666]], "relaxed_in": "r²SCAN+rVV10", "starting_structure": "a measured one from the Crystallography Open Database"}, "values": {"sites": {"K": {"Vzz_1e21_V_per_m2": -1.64, "asymmetry": 0.84, "isotope": "39K", "quadrupole_coupling_size_MHz": 2.39, "highest_NQR_line_MHz": 1.33}, "C1": {"Vzz_1e21_V_per_m2": -3.61, "asymmetry": 0.7}, "C2": {"Vzz_1e21_V_per_m2": -0.89, "asymmetry": 0.65}, "C3": {"Vzz_1e21_V_per_m2": 1.99, "asymmetry": 0.28}, "C4": {"Vzz_1e21_V_per_m2": -2.44, "asymmetry": 0.17}, "O1": {"Vzz_1e21_V_per_m2": 21.7, "asymmetry": 0.81, "isotope": "17O", "quadrupole_coupling_size_MHz": 13.4, "highest_NQR_line_MHz": 3.66}, "O2": {"Vzz_1e21_V_per_m2": -20.8, "asymmetry": 0.96, "isotope": "17O", "quadrupole_coupling_size_MHz": 12.9, "highest_NQR_line_MHz": 3.43}, "O3": {"Vzz_1e21_V_per_m2": -22.2, "asymmetry": 0.68, "isotope": "17O", "quadrupole_coupling_size_MHz": 13.8, "highest_NQR_line_MHz": 3.84}, "O4": {"Vzz_1e21_V_per_m2": -21.4, "asymmetry": 0.88, "isotope": "17O", "quadrupole_coupling_size_MHz": 13.2, "highest_NQR_line_MHz": 3.57}, "O5": {"Vzz_1e21_V_per_m2": 22.0, "asymmetry": 0.76, "isotope": "17O", "quadrupole_coupling_size_MHz": 13.6, "highest_NQR_line_MHz": 3.75}, "O6": {"Vzz_1e21_V_per_m2": -21.1, "asymmetry": 0.84, "isotope": "17O", "quadrupole_coupling_size_MHz": 13.1, "highest_NQR_line_MHz": 3.55}, "N1": {"Vzz_1e21_V_per_m2": 1.69, "asymmetry": 0.49, "Vzz_axis": "at 30° to its shortest bond (to O)", "isotope": "14N", "quadrupole_coupling_size_MHz": 0.834, "highest_NQR_line_MHz": 0.728}, "N2": {"Vzz_1e21_V_per_m2": 2.25, "asymmetry": 0.32, "Vzz_axis": "at 27° to its shortest bond (to O)", "isotope": "14N", "quadrupole_coupling_size_MHz": 1.11, "highest_NQR_line_MHz": 0.926}, "N3": {"Vzz_1e21_V_per_m2": -1.91, "asymmetry": 0.54, "Vzz_axis": "at 60° to its shortest bond (to O)", "isotope": "14N", "quadrupole_coupling_size_MHz": 0.943, "highest_NQR_line_MHz": 0.835}, "N4": {"Vzz_1e21_V_per_m2": 5.1, "asymmetry": 0.58, "Vzz_axis": "at 75° to the line to its nearest atom, an H", "isotope": "14N", "quadrupole_coupling_size_MHz": 2.52, "highest_NQR_line_MHz": 2.25}, "N5": {"Vzz_1e21_V_per_m2": -8.55, "asymmetry": 0.66, "Vzz_axis": "at 38° to its shortest bond (to C)", "isotope": "14N", "quadrupole_coupling_size_MHz": 4.23, "highest_NQR_line_MHz": 3.87}, "H1": {"Vzz_1e21_V_per_m2": 2.92, "asymmetry": 0.08, "isotope": "2H", "quadrupole_coupling_size_MHz": 0.202, "highest_NQR_line_MHz": 0.155}, "H2": {"Vzz_1e21_V_per_m2": 2.68, "asymmetry": 0.18, "isotope": "2H", "quadrupole_coupling_size_MHz": 0.185, "highest_NQR_line_MHz": 0.147}}}, "ground_state": {"method": "r²SCAN+rVV10", "program": "dft", "energy_above_hull_meV_per_atom": 688, "magnetic_order": "none"}, "notes_on_the_results": {"notes": ["By Löwdin's projections, N2's p orbital along the axis of Vzz holds 0.97 electrons, and the two across it 1.16 each on average; N4's p orbital along the axis of Vzz holds 1.08 electrons, and the two across it 1.37 each on average; N5's p orbital along the axis of Vzz holds 1.53 electrons, and the two across it 1.12 each on average. These counts move charge from anions to cations, so they compare only between sites with like neighbours, and to about 0.03 electron. In our tests such counts followed large changes of a gradient, but not always those of about 10%.", "Where the asymmetry is near 1, Vzz's sign and axis say little."]}, "run_times": {"this_property": ["r²SCAN+rVV10 single point with electric field gradients (72 atoms, 60 k-points): 39 s on 16 vCPUs (AMD EPYC).", "r²SCAN+rVV10 single point (72 atoms, 60 k-points): 62 s on 16 vCPUs (AMD EPYC).", "Together these used 27 vCPU-minutes."]}}